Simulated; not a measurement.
{"formula": "Ir7Pt", "space_group": "Fm-3m", "property": "orbital make-up of the electronic states", "method": {"name": "r²SCAN, with Löwdin's projections of the states", "program": "our DFT code", "known_error": "In our tests on 61 crystals, our DFT code and VASP agreed within 0.05 eV on a centre and 1 point on a share nine times in ten, but another choice of orbitals often changes a share by 10 to 60% of itself, and typically moves a centre by 0.1 eV, or by 0.3 for an early metal's d and 0.7 for a metal's p."}, "notes": ["Our DFT code projects the states on free atoms' orbitals, made orthogonal by Löwdin's method, and our own script averages over energy, so counts and shares are approximate.", "A shell's centre is the mean energy of the middle 80% of its filled states, over all its element's atoms, and its marks are the means around their 10% and 90% points. Its count includes its share of the bonds, so a formally empty shell has one too.", "Energies are from the Fermi level, and states are counted down to −12 eV. A shell may have gaps between its marks, so its centre is a mean and needn't be a level. Weight in a distant band can pull a mark far out, and the centre too.", "Densities of states are of both spins, and are converged to about 5%, except beside narrow peaks and in dips. Those at the Fermi level are averaged over about 0.1 eV, so beside a steep edge they take in its tail.", "The rest of the states lies in shells that aren't named, such as most elements' outer s, or in no orbital, as between the atoms. Most metals' empty p shells aren't projected on, so their neighbours' counts and shares take in part of that weight.", "These states are calculated without spin–orbit coupling, which would split Ir 5d and Pt 5d."], "values": {"filled_shells": {"Ir 5d": {"electrons_per_atom": 7.8, "centre_eV": -3.89, "lower_mark_eV": -7.0, "upper_mark_eV": -0.9}, "Pt 5d": {"electrons_per_atom": 8.7, "centre_eV": -4.75, "lower_mark_eV": -7.3, "upper_mark_eV": -1.6}}, "states_at_the_fermi_level_per_eV_per_atom": 1.0, "mean_states_per_eV_per_atom_in_ranges_from_the_fermi_level": {"−1.5 to 0 eV": 0.9, "−0.3 to 0 eV": 0.91, "0 to 0.3 eV": 1.15, "0 to 1.5 eV": 1.02}, "shares_at_the_fermi_level_percent": {"Ir 5d": 85, "Pt 5d": 10, "the rest": 4}, "states_at_the_fermi_level_per_eV_per_atom_of_its_element": {"Ir 5d": 0.98, "Pt 5d": 0.81}}, "structure": {"cell": {"a": 7.71}, "sites": [["Ir", "4a", 0, 0, 0], ["Ir", "24d", 0, 0.25, 0.25], ["Pt", "4b", 0.5, 0.5, 0.5]], "relaxed_in": "r²SCAN", "starting_structure": "a calculated one from the Alexandria database"}, "ground_state": {"method": "r²SCAN", "program": "our DFT code", "energy_above_hull_meV_per_atom": 53, "magnetic_order": "none"}, "notes_on_the_results": {"notes": ["Within 1.5 eV of the Fermi level the density of states, per eV and atom and averaged over about 0.1 eV, is highest (1.33) at +0.45 eV. Within 1.5 eV of the Fermi level it is lowest (0.46) at the upper end of that range."]}, "run_times": {"this_property": ["Our DFT code, r²SCAN single point with density of states (8 atoms, 8×8×8 k-mesh, 15×15×15 k-mesh for the density of states): 24 s on 4 vCPUs (AMD EPYC)."]}}